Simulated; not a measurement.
{"formula": "Ge5Si11", "space_group": "P1", "property": "point defect", "of": {"defect": "Si vacancy", "site": ["Si", "1a", 0.9958, 0.4991, 0.4983]}, "method": {"name": "HSE06 supercell at one k-point, with the atoms held where r²SCAN left them after a search in PBEsol, and corrected for its size", "program": "VASP 6.6.1, with our DFT code for the band gap and the permittivities, and pydefect 0.10.1 for the correction", "known_error": "This sort of defect wasn't checked systematically, but donors' levels deeper than 0.1 eV were 0.3 eV from measured ones on average, and anion vacancies' 0.5 eV."}, "notes": ["Charges from +2 to −2 were calculated, in a supercell of 64 atoms whose images lie 10.3 Å apart. There, at one mean-value k-point, away from Γ, VASP relaxed 19 defect structures with PBEsol, and then, with r²SCAN, the best at each charge that the defect held. A relaxation stops, often at its first step in the second functional, once it is predicted to gain under 4 meV more in the first or 8 meV in the second, and that gain is counted. One that runs out of steps may have up to 50 meV left. The size correction (after Kumagai and Oba) uses a static permittivity of 12.6 to 12.7 by axis. Of three sites it is on the one that is lowest at a charge of 0, by 0.40 and 0.43 eV in PBEsol. Its other charges were started only there, and on another site its levels may differ. Of the 22 sites that Si has, only three were calculated."], "caution": "Some of these results are doubtful; see the notes after them.", "values": {"host_band_gap_eV": 1.08, "stable_charges": [1, 0, -1], "transition_levels": [{"charges": "+1/0", "above_valence_band_eV": 0.17, "below_conduction_band_eV": 0.91}, {"charges": "0/-1", "above_valence_band_eV": null, "below_conduction_band_eV": null}]}, "structure": {"cell": {"a": 6.746, "b": 10.303, "c": 10.304, "alpha": 81.78, "beta": 83.73, "gamma": 70.9}, "sites": [["Ge", "1a", 0, 0, 0], ["Ge", "1a", 0.0012, 0.2508, 0.2502], ["Ge", "1a", 0.0026, 0.8747, 0.3741], ["Ge", "1a", 0.3693, 0.6746, 0.7389], ["Ge", "1a", 0.3714, 0.4253, 0.4812], ["Ge", "1a", 0.3719, 0.0438, 0.6136], ["Ge", "1a", 0.4946, 0.4347, 0.6924], ["Ge", "1a", 0.5025, 0.1852, 0.4356], ["Ge", "1a", 0.8723, 0.7317, 0.5513], ["Ge", "1a", 0.8784, 0.3564, 0.674], ["Si", "1a", 0.0007, 0.6251, 0.1264], ["Si", "1a", 0.0001, 0.375, 0.8794], ["Si", "1a", 0.3711, 0.2931, 0.8656], ["Si", "1a", 0.3738, 0.547, 0.1103], ["Si", "1a", 0.3793, 0.17, 0.2312], ["Si", "1a", 0.3799, 0.7965, 0.3584], ["Si", "1a", 0.379, 0.9192, 0.9876], ["Si", "1a", 0.4967, 0.8105, 0.562], ["Si", "1a", 0.4994, 0.3132, 0.0637], ["Si", "1a", 0.4984, 0.0608, 0.8182], ["Si", "1a", 0.5018, 0.9369, 0.188], ["Si", "1a", 0.502, 0.5654, 0.3093], ["Si", "1a", 0.5016, 0.6868, 0.9424], ["Si", "1a", 0.8707, 0.2367, 0.0467], ["Si", "1a", 0.8692, 0.9836, 0.7971], ["Si", "1a", 0.8729, 0.8577, 0.1716], ["Si", "1a", 0.8732, 0.4874, 0.2966], ["Si", "1a", 0.874, 0.608, 0.9261], ["Si", "1a", 0.878, 0.1089, 0.4239], ["Si", "1a", 0.9922, 0.7503, 0.7564], ["Si", "1a", 0.9958, 0.4991, 0.4983], ["Si", "1a", 0.9956, 0.1209, 0.6269]], "relaxed_in": "r²SCAN", "starting_structure": "a calculated one from the Open Quantum Materials Database"}, "ground_state": {"method": "r²SCAN", "program": "our DFT code", "energy_above_hull_meV_per_atom": 7, "magnetic_order": "none"}, "notes_on_the_results": {"notes": ["VASP then ran HSE06 on four of the defect's structures and on the perfect cell, with the atoms held. Those are the states that were stable in r²SCAN or might become so, and the hybrid hasn't tested any other charge. The valence-band top is the perfect cell's highest level, moved by r²SCAN's step from its k-point to the true top, and the gap of 1.1 eV is HSE06's by our DFT code.", "A carrier that is widely spread in r²SCAN isn't shown to be localised in the hybrid. In so small a cell its exchange with itself and the size correction then make its level too deep, so that isn't settled.", "As the Fermi level rises through the gap, the defect's charge goes from +1 to 0, then −1. (+1/0) lies 0.17 eV above the valence-band top and 0.91 eV below the conduction-band bottom. (0/−1) isn't settled, and came out 0.70 eV above the valence-band top and 0.38 eV below the conduction-band bottom.", "Counting from the valence-band top, the study from r²SCAN's energies, in the same gap, has (0/−1) at 0.82 eV.", "At a charge of 0, its nearest Si (at first 2.35 Å away) moves about 0.25 Å inwards, and its 3 nearest Ge (at first 2.39 Å away) move by 0.3 to 0.5 Å inwards. At a charge of −1, with one unpaired electron and 43% of the atoms' spin on two Ge and one Si, its nearest Si (at first 2.35 Å away) moves about 0.25 Å inwards, and its 3 nearest Ge (at first 2.39 Å away) move by 0.3 to 0.5 Å inwards. At a charge of +1, with one unpaired electron and 56% of the atoms' spin on one Si and one Ge, its nearest Si (at first 2.35 Å away) moves about 0.1 Å inwards, and its 3 nearest Ge (at first 2.39 Å away) move about 0.25 Å inwards.", "The remaining notes are on the crystal's structure and ground state.", "At its size, the gap in r²SCAN is typically 20 to 40% too narrow, by our tests, and can be under half the real one."]}, "run_times": {"this_property": ["Our DFT code, r²SCAN single point (32 atoms, 18 k-points): 14 s on 16 vCPUs (AMD EPYC).", "Our DFT code, HSE06 single point with band energies (32 atoms, 16 k-points, bands at 7 k-points): 7.6 min on 32 vCPUs (AMD EPYC).", "Our DFT code, r²SCAN single point with band energies (32 atoms, 32 k-points, bands at 4 k-points): 20 s on 16 vCPUs (AMD EPYC).", "Our DFT code, r²SCAN DFPT Γ-point phonons, permittivity and Born charges with their ground state (32 atoms, 40 k-points, 105-point k-mesh for the density and further k-points of its own for the field's response): 24 min on 16 vCPUs (AMD EPYC).", "pydefect, finite-size charge corrections, 20 runs: 2 to 4 s each on 4 vCPUs, summing to 54 s.", "Its runs, timed or not, include those on the perfect crystal, and the semilocal search for the defect's structures."]}}